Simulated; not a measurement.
{"formula": "Y4NiZn3", "space_group": "P4/mmm", "property": "plasma frequency and Fermi velocity", "method": {"name": "r²SCAN", "program": "The DFT code and BoltzTraP2 26.3.1", "known_error": "In our tests on 28 metals, its plasma frequencies missed the measured ones by 13% in the median and were mostly too high, most of all in the magnets Fe and FeSn, at 1.7 and 2.6 times the measured."}, "notes": ["BoltzTraP2 interpolated the bands from 308 irreducible k-points. The sums over the Fermi surface are at 300 K, without spin–orbit coupling. The plasma frequency is Drude's, unscreened. All electrons are taken to have one mean free path λ, which isn't calculated. Correlations that make electrons heavier are left out."], "values": {"plasma_frequency_eV": 3.81, "rms_fermi_velocity_1e5_m_per_s": 4.0, "resistivity_times_mean_free_path_1e-16_ohm_m2": 14.5, "lowest_plasma_frequency_eV": 3.29, "highest_plasma_frequency_eV": 4.05, "resistivity_times_mean_free_path_along_best_axis_1e-16_ohm_m2": 13.2, "resistivity_times_mean_free_path_along_worst_axis_1e-16_ohm_m2": 17.8}, "structure": {"cell": {"a": 3.508, "c": 14.108}, "sites": [["Y", "2g", 0, 0, 0.115], ["Y", "2g", 0, 0, 0.3721], ["Ni", "1c", 0.5, 0.5, 0], ["Zn", "1d", 0.5, 0.5, 0.5], ["Zn", "2h", 0.5, 0.5, 0.2454]], "relaxed_in": "r²SCAN", "starting_structure": "a calculated one from the Alexandria database"}, "ground_state": {"method": "r²SCAN", "program": "dft", "energy_above_hull_meV_per_atom": 15, "magnetic_order": "none"}, "notes_on_the_results": {"notes": ["The plasma frequency is 4.05 eV in the ab plane and 3.29 along c, with a root mean square of 3.81. On their own k-mesh, these sums have 0.76 states per eV and atom at the Fermi level.", "The resistivity times λ is 13.2 × 10⁻¹⁶ Ω m² in the ab plane and 17.8 along c, with a harmonic mean of 14.5."]}, "run_times": {"this_property": ["r²SCAN single point with band energies, 2 runs (8 atoms, 256 k-points): 11 s (bands at 57 k-points) and 12 s (bands at 128 k-points) on 4 vCPUs (AMD EPYC).", "r²SCAN single point with band energies, 3 runs (8 atoms, 256 k-points): from 8 s (bands at 308 k-points) to 12 s (bands at 320 k-points) on 16 vCPUs (AMD EPYC), summing to 32 s.", "BoltzTraP2, band interpolation and Boltzmann transport, 3 runs (8 atoms, 8 bands): from 3 s (128 irreducible k-points) to 4 s (308 irreducible k-points) on 4 vCPUs (AMD EPYC), summing to 11 s.", "Together these used 11 vCPU-minutes."]}}